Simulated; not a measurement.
{"formula": "GaNb4S8", "space_group": "F-43m", "property": "relaxed structure and ground state", "method": {"name": "revPBE+D3", "program": "dft", "in_general": "The crystal is relaxed with density functional theory in a plane-wave PAW code, using revPBE+D3, with spin. That is revPBE, a GGA functional, with the D3(BJ) correction for dispersion forces. DFT starts from a learned potential's guess (PET-MAD or PET-OMat) where that lies near the starting structure, and from the starting structure too where the guess goes far. A few collinear magnetic orders are tried wherever a moment survives, and the relaxation keeps the starting symmetry unless such an order lowers it. All this is at 0 K, for perfectly ordered crystals, without zero-point energy, spin–orbit coupling or a Hubbard U."}, "values": {"volume_Å3_per_atom": 18.37, "density_g_per_cm3": 4.85, "formation_energy_eV_per_atom": -1.084, "band_gap_eV": 0.0, "magnetic_order": "none"}, "structure": {"cell": {"a": 9.849}, "sites": [["Ga", "4a", 0, 0, 0], ["Nb", "16e", 0.3942, 0.3942, 0.3942], ["S", "16e", 0.1331, 0.1331, 0.1331], ["S", "16e", 0.6351, 0.6351, 0.6351]], "relaxed_in": "revPBE+D3", "starting_structure": "a measured one from the Crystallography Open Database", "before_relaxation": {"space_group": "F-43m", "cell": {"a": 9.985}, "sites": [["Ga", "4a", 0, 0, 0], ["Nb", "16e", 0.3946, 0.3946, 0.3946], ["S", "16e", 0.1329, 0.1329, 0.1329], ["S", "16e", 0.6328, 0.6328, 0.6328]]}}, "measured": ["Measured at 293 K: a = 9.985 Å (Pocha et al., Journal of the American Chemical Society, 2005; COD 4100183). The relaxed volume is 4.0% smaller. In the measured cell, the relaxed fractional coordinates put every atom within 0.04 Å of its measured place."], "notes_on_the_results": {"notes": ["Relaxed GaNb₄S₈: space group F-43m, 13 atoms in the primitive cell, 18.37 Å³ per atom, 4.85 g/cm³", "Neighbours: Ga has 4 S at 2.27 Å [GaS₄ tetrahedron]. Nb has 6 S (3 at 2.41 and 3 at 2.60 Å) and 3 Nb at 2.95 Å [NbS₆ octahedron, angles 78 to 103°]. S1 has 1 Ga at 2.27 Å and 3 Nb at 2.60 Å. S2 has 3 Nb at 2.41 Å.", "Formation energy: −1.084 eV per atom, from α-Ga (space group Cmce), bcc Nb (space group Im-3m) and orthorhombic S₈ (space group Fddd).", "Magnetism: no moments. No lower state came from starting with parallel or opposed spins.", "Band gap (revPBE+D3): none, so it is a metal. The density of states at the Fermi level, averaged over about 0.1 eV, is 0.44 per eV per atom."]}, "run_times": {"this_calculation": ["revPBE+D3 single point, 10 runs: from 7 s (13 atoms, 128 k-points, light settings) to 32 s (26 atoms, 64 k-points, spin-polarised, light settings) on 4 vCPUs (Intel Xeon), summing to 2.6 min.", "revPBE+D3 single point (26 atoms, 64 k-points, spin-polarised, light settings): 10 s on 16 vCPUs (AMD EPYC).", "revPBE+D3 relaxation (13 atoms, 6×6×6 k-mesh, 7 steps): 23 s on 4 vCPUs (Intel Xeon).", "revPBE+D3 single point with band energies (13 atoms, 6×6×6 k-mesh, bands at 45 k-points): 20 s on 4 vCPUs (Intel Xeon).", "s-dftd3, D3 dispersion energies at several volumes (13 atoms): 1 s on 4 vCPUs (AMD EPYC).", "Together these used 16 vCPU-minutes."]}}